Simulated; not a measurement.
{"formula": "BaCaAu2Sn2", "space_group": "P-3m1", "property": "relaxed structure and formation energy", "method": {"name": "r²SCAN", "program": "our DFT code", "known_error": "On alloys and other crystals with few anions or none in our tests, it missed measured formation enthalpies by 0.05 eV per atom and volumes by 1.5% on average. Its competing phases and elements may have used any of our builds. Put on one zero, their energies agreed within 0.13 meV per atom in nine of ten, but about one magnetic run in fifty ended in another state."}, "notes": ["A learned potential took the relaxation's first steps, and DFT finished it. No distortion of lower symmetry was looked for, except any that an order of spins or orbitals brings, so the crystal may be unstable against one.", "The values with spin–orbit coupling rest on a further run, with no atom moved. All the others leave it out. In our tests on six compounds, our DFT code and VASP differed by 0.01 eV per atom on average in the coupling's effect on the formation energy.", "The hull is built from a list of measured and predicted phases of these elements, in the same method. Most of those were relaxed by a learned potential and then loosely by DFT, which in a few left the potential's cell as it was.", "In our tests the cohesive energies of 22 transition metals missed by 0.4 eV per atom on average, and a compound carries its elements' errors in proportion.", "The states at the Fermi level are averaged over about 0.1 eV.", "The formation energy is relative to bcc Ba, fcc Ca, fcc Au and grey Sn.", "Our list of phases has no other structure of this formula, so none was compared.", "r²SCAN puts grey tin, the reference for Sn, about 0.1 eV per atom too far below white tin, the metal (against the real difference in Mehl et al., arXiv:2010.07168). So a metal's formation energy can be about 0.1 eV too high for each Sn atom, as our fit to measured intermetallics also finds, with a wide scatter. That changes its energy above the hull only where elemental Sn is a competing phase."], "structure": {"cell": {"a": 4.835, "c": 8.053}, "sites": [["Ba", "1a", 0, 0, 0], ["Ca", "1b", 0, 0, 0.5], ["Au", "2d", "1/3", "2/3", 0.3151], ["Sn", "2d", "1/3", "2/3", 0.7041]], "relaxed_in": "r²SCAN", "before_relaxation": {"source": "a calculated one from the Alexandria database", "space_group": "P-3m1", "cell": {"a": 4.89, "c": 8.034}, "sites": [["Ba", "1a", 0, 0, 0], ["Ca", "1b", 0, 0, 0.5], ["Au", "2d", "1/3", "2/3", 0.3122], ["Sn", "2d", "1/3", "2/3", 0.7049]]}}, "values": {"formation_energy_eV_per_atom": -0.797, "energy_above_hull_meV_per_atom": 8, "cohesive_energy_eV_per_atom": 3.71, "band_gap_eV": 0.0, "states_at_fermi_level_per_eV_per_atom": 0.33, "unenhanced_sommerfeld_coefficient_mJ_per_K2_per_mol_of_atoms": 0.77, "density_g_per_cm3": 8.24, "volume_Å3_per_atom": 27.17, "magnetic_order": "none", "formation_energy_with_spin_orbit_eV_per_atom": -0.81, "band_gap_with_spin_orbit_eV": 0.0, "states_at_fermi_level_with_spin_orbit_per_eV_per_atom": 0.31, "dimensions_of_bonding": 3, "is_polar": false, "nearest_neighbours_Å": {"Au–Sn": 2.8, "Ca–Au": 3.16, "Ba–Sn": 3.67}, "neighbours": {"Ba": "6 Sn at 3.67 Å, 6 Au at 3.77 Å and 2 Ca at 4.03 Å", "Ca": "6 Au at 3.16 Å, 6 Sn at 3.24 Å and 2 Ba at 4.03 Å", "Au": "4 Sn (3 at 2.80 and 1 at 3.13 Å), 3 Ca at 3.16 Å and 3 Ba at 3.77 Å", "Sn": "4 Au (3 at 2.80 and 1 at 3.13 Å), 3 Ca at 3.24 Å and 3 Ba at 3.67 Å"}, "lowest_mixture_of_other_formulas": [{"formula": "BaAuSn", "space_group": "Imm2", "share_of_atoms": 0.5, "formation_energy_eV_per_atom": -0.807, "structure_is_from": "OQMD"}, {"formula": "CaAuSn", "space_group": "Pnma", "share_of_atoms": 0.5, "formation_energy_eV_per_atom": -0.802, "structure_is_from": "the Materials Project"}], "energy_above_that_mixture_meV_per_atom": 8}, "notes_on_the_results": {"notes": ["No lower state came from starting with parallel spins."]}, "run_times": {"relaxation_and_ground_state": ["The learned potential PET-MAD, first guess at the structure, which DFT may not use (6 atoms): 13 s on 4 vCPUs (AMD EPYC).", "Our DFT code, r²SCAN single point, 5 runs (6 atoms): from 8 s (75 k-points, spin-polarised) to 12 s (600 k-points) on 4 vCPUs (AMD EPYC), summing to 51 s.", "Our DFT code, r²SCAN relaxation (6 atoms, 288 k-points, 6 steps): 18 s on 4 vCPUs (AMD EPYC).", "Our DFT code, r²SCAN single point with band energies (6 atoms, 320 k-points, bands at 161 k-points): 16 s on 4 vCPUs (AMD EPYC).", "Our DFT code, r²SCAN single point with density of states (6 atoms, 144 k-points, 1,152-point k-mesh for the density of states): 15 s on 4 vCPUs (AMD EPYC).", "Our DFT code, r²SCAN+SOC single point with density of states (6 atoms, 144 k-points, 1,152-point k-mesh for the density of states): 22 s on 16 vCPUs (AMD EPYC).", "Together these used 13 vCPU-minutes."]}}